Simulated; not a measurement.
{"formula": "Ca2Ag3Al5", "space_group": "P-4m2", "property": "electric field gradients and quadrupole couplings", "method": {"name": "r²SCAN", "program": "dft", "known_error": "In our tests on 74 crystals, 83 quadrupole couplings of various elements lay typically 10% from the measured ones, and within 25% four times in five, though small ones can be far off."}, "notes": ["The gradients are for atoms at rest. Vzz is the tensor's principal value of largest size. A coupling is the size of eQVzz/h, for the isotope's tabulated quadrupole moment Q (Stone, IAEA, INDC(NDS)-0833, 2021). A site's number counts its element's sites in the structure's order."], "caution": "Some of these results are doubtful; see the notes after them.", "structure": {"cell": {"a": 4.135, "c": 12.16}, "sites": [["Ca", "2g", 0, 0.5, 0.2477], ["Ag", "1a", 0, 0, 0], ["Ag", "2g", 0, 0.5, 0.8495], ["Al", "1b", 0.5, 0.5, 0], ["Al", "1c", 0.5, 0.5, 0.5], ["Al", "1d", 0, 0, 0.5], ["Al", "2g", 0, 0.5, 0.6393]], "relaxed_in": "r²SCAN", "starting_structure": "a calculated one from the Alexandria database"}, "values": {"sites": {"Ca": {"Vzz_1e21_V_per_m2": 1.72, "asymmetry": 0.24, "isotope": "43Ca", "quadrupole_coupling_size_MHz": 1.7, "highest_NQR_line_MHz": 0.361}, "Ag1": {"Vzz_1e21_V_per_m2": -0.93, "asymmetry": 0.0}, "Ag2": {"Vzz_1e21_V_per_m2": -9.9, "asymmetry": 0.4}, "Al1": {"Vzz_1e21_V_per_m2": -1.88, "asymmetry": 0.0, "Vzz_axis": "along c", "isotope": "27Al", "quadrupole_coupling_size_MHz": 6.66, "highest_NQR_line_MHz": 2.0}, "Al2": {"Vzz_1e21_V_per_m2": -0.94, "asymmetry": 0.0, "Vzz_axis": "along c", "isotope": "27Al", "quadrupole_coupling_size_MHz": 3.34, "highest_NQR_line_MHz": 1.0}, "Al3": {"Vzz_1e21_V_per_m2": -0.79, "asymmetry": 0.0, "Vzz_axis": "along c", "isotope": "27Al", "quadrupole_coupling_size_MHz": 2.81, "highest_NQR_line_MHz": 0.844}, "Al4": {"Vzz_1e21_V_per_m2": -1.71, "asymmetry": 0.03, "Vzz_axis": "along c (towards a neighbouring Ag)", "isotope": "27Al", "quadrupole_coupling_size_MHz": 6.08, "highest_NQR_line_MHz": 1.82}}}, "ground_state": {"method": "r²SCAN", "program": "dft", "energy_above_hull_meV_per_atom": 101, "magnetic_order": "none"}, "notes_on_the_results": {"notes": ["By Löwdin's projections, Al1's p orbital along the axis of Vzz holds 1.00 electrons, and the two across it 0.80 each on average; Al2's p orbital along the axis of Vzz holds 0.81 electrons, and the two across it 0.68 each on average; Al4's p orbital along the axis of Vzz holds 0.93 electrons, and the two across it 0.77 each on average. These counts move charge from anions to cations, so they compare only between sites with like neighbours, and to about 0.03 electron. In our tests an imbalance of under 0.2 electron followed the gradient poorly.", "At Ca, Ag1 and Ag2, a coarser mesh of k-points may change the gradient by up to a quarter, or by 0.04 × 10²¹ V/m² where it is small."]}, "run_times": {"this_property": ["r²SCAN single point with electric field gradients, 2 runs (10 atoms): 8 s (1,960 k-points) and 17 s (968 k-points) on 16 vCPUs.", "r²SCAN single point (10 atoms, 432 k-points): 33 s on 4 vCPUs (Intel Xeon).", "Together these used 8.9 vCPU-minutes."]}}